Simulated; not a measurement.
{"material": "amorphous SiO₂/largely crystalline HfO₂ with an oxide layer of 50% B and 50% P", "family": "dipole layers between amorphous silica and largely crystalline hafnia", "design": {"dopant": "P", "codopant": "B", "share": 50}, "added_cations_1e14_per_cm2": {"B": 3.63, "P": 3.63}, "method": "Learned potentials made this structure. NEP89 quenched the two films, and PET-MAD relaxed them, and then, with every mass set to 25 u, melted the middle of the stack at 5000 K, held it at 3200 K for 4.5 ps, cooled it to 1400 K in 9 ps and then to 100 K, and relaxed it. r²SCAN at 500 eV (PAW, Γ point, dipole correction) then relaxed it for up to 12 steps, towards 0.12 eV/Å. Atoms tagged 0 stayed where the potentials put them, and those tagged 2 moved as one body. The undoped stacks' and crystalline oxides' values were calculated beforehand in the DFT code, with the same PAW files. A threshold shift is the vacuum step of a blank, which is the same stack with a layer of HfO₂, less this stack's. In trials with P alone, no chain of bonds joined the silica to the hafnia in 3 of 16 cells. The shift of such a cell is that of two separate faces with the oxide between them, and not of a bonded gate stack.", "check_against_measurements": "This method missed its check: for six elements, differences between mean shifts were 0.32 V off, where 0.25 was allowed and predicting no change gives 0.44. That supports a large change's direction, and not its size. The other quantities are unchecked. No measured shift was compared for B. No measured shift was compared for P.", "limits": "There is no silicon channel, gate metal or fixed charge, and the layer was put at the interface by hand. The potentials have no explicit long-range electrostatics. PET-MAD's energies favour large dipoles more than r²SCAN's do, so it probably exaggerates differences between layers. The slab's free faces can set its gap. The melt's height is fixed by an assumed volume for each oxide, which the added thickness mostly repeats.", "note": "This is one small glass. Its step scatters from glass to glass by 0.6 to 1.2 V, depending on the layer, so only the mean of many is a prediction. A state's shares are as the DFT code divides it among the atoms, and another division would give other shares.", "zero_of_the_shifts": "The blank only adds HfO₂ to HfO₂, which should shift nothing, yet its vacuum step lies 0.26 ± 0.05 V from that of the stack with no layer, for an unknown cause. So the zero of these shifts is unsure by about that much, and those from the blank were mostly more negative than the measured ones.", "threshold_shift_of_all_cells_V": {"mean": -0.343, "standard_error": 0.113, "cells": 126, "mean_from_the_stack_with_no_layer": -0.078}, "r2SCAN": {"vacuum_step_hafnia_less_silica_eV": 0.07, "slab_gap_eV": 3.999, "highest_filled_state_shares": {"Si": 0.0, "O": 0.95, "Hf": 0.05, "P": 0.0, "B": 0.0}, "lowest_empty_state_shares": {"Si": 0.0, "O": 0.46, "Hf": 0.53, "P": 0.01, "B": 0.01}, "threshold_shift_V": -0.466, "largest_force_left_eV_per_angstrom": 0.071, "dopants": {"B": {"effective_coordination_number": 2.93, "oxygen_bond_angstrom": 1.374, "share_of_its_oxygens_on_Si": 0.18, "share_of_its_oxygens_on_Hf": 0.36}, "P": {"effective_coordination_number": 3.95, "oxygen_bond_angstrom": 1.537, "share_of_its_oxygens_on_Si": 0.0, "share_of_its_oxygens_on_Hf": 0.75}}, "Si_O_Si_bridges": 46, "oxygens_on_one_Si": 4, "O_O_bonds": 0}, "structure_from_the_learned_potentials": {"cell_angstrom": [10.5, 10.5, 30.0], "elements": "Si O O Si Si Si Si O O Si Si O Si O O O O O O Si O O Si O O O O Si O Si O Si O O O O O O Si O O O Si O Si O Si Si O Si O Si Si O O Si O O O O O O O Si O Si O O O O O O O O O O Hf O O O O O O Hf Hf O Hf Hf Hf Hf O Hf O O Hf Hf Hf O O O O O O Hf Hf O O O O O O O Hf O O Hf O O O O O Hf O Hf O O O O O O O Hf O Hf O Hf Hf O O O Hf O Hf Hf O O P O O O O O O B O O B P O O O P O B O O B P", "tags": "111001111100101010001101100110101000101010111000011100101001101101110101111211211211111112111211211121221121112122111221211122121221121121112211111111111111111111111111", "positions_angstrom": [[0.52, 0.985, 12.983], [4.037, 4.146, 10.686], [3.48, 7.761, 11.119], [3.596, 3.694, 6.393], [5.059, 10.08, 8.213], [7.364, 4.716, 11.833], [0.578, 6.575, 13.854], [10.264, 10.357, 12.08], [10.244, 2.41, 13.011], [1.929, 7.352, 11.278], [6.963, 6.134, 7.981], [6.933, 4.547, 8.271], [10.069, 9.416, 10.767], [4.485, 0.013, 5.003], [5.917, 4.444, 12.49], [4.47, 0.942, 7.517], [4.69, 9.719, 18.478], [0.477, 1.61, 7.66], [4.698, 9.013, 7.066], [1.615, 8.083, 6.852], [3.467, 4.189, 13.45], [10.2, 5.82, 9.115], [4.222, 6.594, 6.346], [10.453, 4.081, 11.061], [7.681, 3.744, 10.572], [10.227, 4.294, 7.002], [6.672, 10.283, 8.38], [4.525, 8.974, 11.008], [1.981, 1.258, 12.326], [5.058, 1.201, 6.0], [8.496, 4.316, 12.91], [3.952, 9.093, 5.602], [10.028, 10.415, 9.49], [4.401, 7.62, 5.066], [2.312, 8.982, 5.643], [0.42, 6.954, 6.78], [1.659, 7.226, 12.858], [8.428, 6.353, 7.278], [4.172, 3.057, 9.439], [5.656, 6.439, 7.089], [0.854, 8.405, 10.653], [4.059, 3.789, 7.941], [3.43, 1.201, 11.61], [3.318, 1.762, 10.048], [7.12, 3.222, 9.151], [4.502, 2.638, 5.549], [7.608, 0.792, 7.481], [0.862, 3.185, 7.477], [8.03, 2.126, 8.352], [7.326, 7.664, 10.718], [2.011, 6.053, 18.071], [0.748, 4.885, 9.928], [9.959, 5.845, 7.519], [2.048, 3.235, 6.377], [8.67, 8.569, 10.803], [10.395, 0.1, 7.914], [6.922, 7.168, 9.227], [1.39, 3.783, 8.904], [3.802, 5.15, 5.745], [4.374, 9.572, 9.526], [4.018, 10.217, 11.899], [8.996, 0.065, 7.052], [0.407, 5.014, 13.458], [4.47, 3.781, 12.234], [0.916, 9.347, 7.653], [10.049, 3.942, 12.611], [5.705, 2.51, 9.445], [6.043, 8.496, 11.31], [6.688, 1.162, 6.165], [1.808, 5.901, 10.571], [2.917, 7.122, 7.261], [7.528, 6.292, 11.551], [3.982, 10.19, 21.224], [3.96, 4.908, 20.031], [7.358, 6.221, 19.575], [6.787, 0.267, 24.997], [4.027, 5.686, 17.483], [10.225, 1.226, 18.144], [8.717, 6.043, 23.357], [8.073, 0.479, 16.969], [2.56, 1.216, 17.42], [9.981, 4.003, 22.616], [5.664, 4.759, 18.096], [8.305, 1.067, 18.979], [6.937, 2.003, 16.163], [9.786, 5.231, 20.172], [0.69, 4.773, 18.739], [5.326, 6.333, 20.612], [0.217, 2.406, 21.593], [5.315, 5.844, 23.866], [9.219, 7.615, 21.198], [5.644, 2.287, 22.044], [4.399, 7.332, 18.95], [3.628, 9.435, 23.825], [5.69, 9.966, 20.327], [10.348, 5.912, 22.082], [7.654, 7.622, 22.651], [9.287, 4.222, 17.878], [3.312, 3.537, 17.851], [6.221, 1.391, 19.946], [6.699, 4.845, 24.841], [9.113, 4.927, 15.561], [0.419, 7.544, 23.121], [5.547, 9.886, 23.806], [8.489, 7.837, 19.208], [6.461, 8.212, 21.024], [7.461, 2.71, 22.907], [6.467, 5.954, 22.221], [4.036, 2.475, 20.775], [1.502, 0.968, 20.818], [2.039, 2.506, 22.742], [0.734, 3.895, 16.663], [2.791, 0.578, 22.569], [6.113, 7.914, 23.977], [9.204, 2.467, 15.929], [1.221, 0.137, 19.042], [10.107, 7.083, 18.272], [6.433, 0.299, 22.19], [4.673, 4.13, 22.844], [7.654, 9.713, 19.338], [3.561, 6.575, 24.369], [2.98, 4.077, 21.699], [9.803, 8.697, 15.749], [10.027, 0.26, 16.235], [8.596, 9.301, 23.268], [9.94, 0.835, 22.712], [9.045, 2.518, 20.287], [8.952, 2.43, 24.946], [7.281, 2.699, 18.161], [1.888, 5.669, 22.334], [4.508, 1.321, 23.393], [8.009, 4.295, 19.531], [6.943, 3.912, 15.444], [8.229, 0.959, 23.827], [3.981, 7.17, 21.792], [10.236, 9.342, 22.068], [8.354, 4.086, 24.042], [6.374, 3.871, 20.578], [10.204, 9.708, 20.027], [1.363, 3.677, 20.258], [2.511, 7.702, 23.124], [1.506, 9.633, 22.873], [5.12, 3.115, 19.12], [1.025, 7.686, 16.998], [6.706, 0.558, 14.779], [2.421, 8.938, 19.274], [9.746, 3.802, 16.432], [3.117, 8.181, 17.046], [7.311, 6.334, 15.174], [0.5, 0.543, 14.54], [5.284, 6.921, 16.444], [4.519, 2.166, 12.329], [1.099, 6.673, 15.356], [7.707, 5.005, 15.36], [7.535, 7.728, 17.295], [4.97, 1.988, 17.038], [3.427, 4.043, 14.813], [6.646, 7.422, 16.119], [9.704, 7.485, 13.686], [3.197, 2.717, 15.386], [0.866, 9.676, 17.248], [3.422, 2.315, 16.882], [8.34, 9.442, 14.105], [7.156, 9.778, 14.717], [6.417, 8.72, 15.275], [3.613, 5.044, 15.65], [9.283, 8.488, 14.503], [3.658, 8.601, 18.419]]}, "structure_after_r2SCAN": {"cell_angstrom": [10.5, 10.5, 30.0], "elements": "Si O O Si Si Si Si O O Si Si O Si O O O O O O Si O O Si O O O O Si O Si O Si O O O O O O Si O O O Si O Si O Si Si O Si O Si Si O O Si O O O O O O O Si O Si O O O O O O O O O O Hf O O O O O O Hf Hf O Hf Hf Hf Hf O Hf O O Hf Hf Hf O O O O O O Hf Hf O O O O O O O Hf O O Hf O O O O O Hf O Hf O O O O O O O Hf O Hf O Hf Hf O O O Hf O Hf Hf O O P O O O O O O B O O B P O O O P O B O O B P", "tags": "111001111100101010001101100110101000101010111000011100101001101101110101111211211211111112111211211121221121112122111221211122121221121121112211111111111111111111111111", "positions_angstrom": [[0.586, 0.947, 12.966], [4.06, 4.156, 10.695], [3.549, 7.762, 11.128], [3.596, 3.694, 6.393], [5.059, 10.08, 8.213], [7.456, 4.703, 11.834], [0.737, 6.493, 13.88], [10.281, 10.343, 12.08], [10.318, 2.374, 12.996], [1.997, 7.352, 11.248], [6.963, 6.134, 7.981], [6.933, 4.547, 8.271], [10.115, 9.408, 10.765], [4.485, 0.013, 5.003], [6.005, 4.397, 12.462], [4.47, 0.942, 7.517], [4.982, 9.578, 18.481], [0.477, 1.61, 7.66], [4.698, 9.013, 7.066], [1.615, 8.083, 6.852], [3.585, 4.215, 13.476], [10.193, 5.811, 9.116], [4.222, 6.594, 6.346], [10.543, 4.122, 11.09], [7.773, 3.753, 10.554], [10.227, 4.294, 7.002], [6.672, 10.283, 8.38], [4.592, 8.973, 11.011], [2.03, 1.205, 12.276], [5.058, 1.201, 6.0], [8.595, 4.313, 12.909], [3.952, 9.093, 5.602], [10.048, 10.413, 9.491], [4.401, 7.62, 5.066], [2.312, 8.982, 5.643], [0.42, 6.954, 6.78], [1.744, 7.151, 12.817], [8.428, 6.353, 7.278], [4.199, 3.071, 9.445], [5.656, 6.439, 7.089], [0.927, 8.433, 10.661], [4.059, 3.789, 7.941], [3.488, 1.191, 11.595], [3.367, 1.76, 10.037], [7.15, 3.233, 9.159], [4.502, 2.638, 5.549], [7.608, 0.792, 7.481], [0.862, 3.185, 7.477], [8.03, 2.126, 8.352], [7.377, 7.647, 10.718], [2.272, 5.948, 18.114], [0.78, 4.908, 9.914], [9.959, 5.845, 7.519], [2.048, 3.235, 6.377], [8.734, 8.533, 10.782], [10.395, 0.1, 7.914], [6.934, 7.15, 9.238], [1.39, 3.783, 8.904], [3.802, 5.15, 5.745], [4.395, 9.555, 9.526], [4.114, 10.226, 11.895], [8.996, 0.065, 7.052], [0.534, 4.93, 13.512], [4.534, 3.784, 12.23], [0.916, 9.347, 7.653], [10.146, 3.917, 12.631], [5.735, 2.538, 9.469], [6.113, 8.504, 11.304], [6.688, 1.162, 6.165], [1.869, 5.942, 10.469], [2.917, 7.122, 7.261], [7.586, 6.284, 11.56], [4.287, 10.032, 21.233], [4.229, 4.746, 20.06], [7.683, 6.102, 19.598], [7.082, 0.099, 25.009], [4.287, 5.596, 17.53], [10.482, 1.09, 18.181], [9.012, 5.876, 23.369], [8.331, 0.412, 16.976], [2.792, 1.155, 17.373], [10.276, 3.835, 22.628], [5.922, 4.691, 18.182], [8.532, 0.972, 18.978], [7.19, 1.97, 16.175], [10.1, 5.096, 20.183], [0.997, 4.617, 18.751], [5.649, 6.156, 20.613], [0.504, 2.242, 21.613], [5.61, 5.676, 23.879], [9.513, 7.45, 21.229], [5.932, 2.141, 22.066], [4.653, 7.212, 19.018], [3.923, 9.267, 23.837], [5.997, 9.813, 20.34], [10.643, 5.749, 22.105], [7.949, 7.454, 22.663], [9.557, 4.11, 17.903], [3.548, 3.46, 17.865], [6.498, 1.251, 19.948], [6.994, 4.677, 24.853], [9.336, 4.897, 15.617], [0.714, 7.377, 23.133], [5.842, 9.718, 23.819], [8.814, 7.728, 19.24], [6.749, 8.056, 21.04], [7.756, 2.542, 22.919], [6.778, 5.782, 22.23], [4.325, 2.314, 20.794], [1.772, 0.799, 20.83], [2.334, 2.339, 22.754], [0.984, 3.85, 16.633], [3.086, 0.411, 22.581], [6.408, 7.746, 23.989], [9.444, 2.42, 15.94], [1.467, -0.014, 19.06], [10.392, 6.976, 18.27], [6.728, 0.131, 22.202], [4.968, 3.963, 22.856], [7.964, 9.602, 19.373], [3.856, 6.407, 24.381], [3.269, 3.92, 21.72], [10.048, 8.619, 15.79], [10.282, 0.172, 16.256], [8.891, 9.133, 23.28], [10.235, 0.667, 22.724], [9.326, 2.377, 20.298], [9.247, 2.263, 24.958], [7.514, 2.617, 18.171], [2.183, 5.502, 22.346], [4.803, 1.153, 23.405], [8.295, 4.179, 19.56], [7.168, 3.885, 15.477], [8.524, 0.792, 23.84], [4.306, 6.956, 21.834], [10.534, 9.172, 22.092], [8.648, 3.918, 24.054], [6.653, 3.743, 20.59], [10.512, 9.478, 20.024], [1.654, 3.506, 20.264], [2.806, 7.535, 23.137], [1.801, 9.466, 22.885], [5.378, 3.001, 19.143], [1.299, 7.586, 17.004], [6.929, 0.515, 14.82], [2.698, 8.818, 19.278], [9.992, 3.751, 16.442], [3.4, 8.037, 17.068], [7.538, 6.305, 15.201], [0.651, 0.486, 14.512], [5.571, 6.85, 16.556], [4.554, 2.17, 12.322], [1.353, 6.599, 15.344], [7.934, 4.978, 15.4], [7.836, 7.658, 17.335], [5.209, 1.93, 17.035], [3.633, 4.028, 14.837], [6.907, 7.374, 16.186], [9.854, 7.388, 13.751], [3.443, 2.688, 15.382], [1.167, 9.583, 17.222], [3.665, 2.257, 16.87], [8.554, 9.38, 14.188], [7.371, 9.732, 14.791], [6.642, 8.683, 15.372], [3.868, 5.011, 15.682], [9.483, 8.41, 14.566], [3.939, 8.471, 18.439]]}, "run_times": ["melt and quench of 2 cells with the learned potential PET-MAD, 64 runs (168 atoms): 2,124 to 6,098 s each on 4 vCPUs (AMD EPYC, Intel Xeon).", "r²SCAN relaxation, 128 runs (168 atoms): 118 to 1,279 s each on 16 vCPUs (AMD EPYC, Intel Xeon).", "HSE06 single point, 4 runs (168 atoms): 417 to 1,063 s each on 16 vCPUs (AMD EPYC, Intel Xeon)."]}